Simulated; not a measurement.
{"formula": "SrGa4Sn4", "space_group": "P4_2/nmc", "property": "orbital make-up of the electronic states", "method": {"name": "r²SCAN, with Löwdin's projections of the states", "program": "our DFT code", "known_error": "In our tests on 61 crystals, our DFT code and VASP agreed within 0.05 eV on a centre and 1 point on a share nine times in ten, but another choice of orbitals often changes a share by 10 to 60% of itself, and typically moves a centre by 0.1 eV, or by 0.3 for an early metal's d and 0.7 for a metal's p."}, "notes": ["Our DFT code projects the states on free atoms' orbitals, made orthogonal by Löwdin's method, and our own script averages over energy, so counts and shares are approximate.", "A shell's centre is the mean energy of the middle 80% of its filled states, over all its element's atoms, and its marks are the means around their 10% and 90% points. Its count includes its share of the bonds, so a formally empty shell has one too.", "Energies are from the Fermi level, and states are counted down to −17 eV. A shell may have gaps between its marks, so its centre is a mean and needn't be a level. Weight in a distant band can pull a mark far out, and the centre too.", "Densities of states are of both spins, and are converged to about 5%, except beside narrow peaks and in dips. Those at the Fermi level are averaged over about 0.1 eV, so beside a steep edge they take in its tail.", "The rest of the states lies in shells that aren't named, such as most elements' outer s, or in no orbital, as between the atoms. Most metals' empty p shells aren't projected on, so their neighbours' counts and shares take in part of that weight.", "The empty d shell of Sr is projected on for the shares, and not for the counts.", "The d shell of Sr is wide enough to take in part of the neighbours' states, so its weight at the Fermi level can be too high.", "These states are calculated without spin–orbit coupling, which would split Sn 5p.", "The remaining notes are on the crystal's structure and ground state.", "r²SCAN puts grey tin, the reference for Sn, about 0.1 eV per atom too far below white tin, the metal (against the real difference in Mehl et al., arXiv:2010.07168). So a metal's formation energy can be about 0.1 eV too high for each Sn atom, as our fit to measured intermetallics also finds, with a wide scatter. That changes its energy above the hull only where elemental Sn is a competing phase."], "values": {"filled_shells": {"Ga 4s": {"electrons_per_atom": 1.2, "centre_eV": -6.06, "lower_mark_eV": -10.1, "upper_mark_eV": -1.8}, "Ga 4p": {"electrons_per_atom": 2.1, "centre_eV": -3.82, "lower_mark_eV": -9.0, "upper_mark_eV": -0.8}, "Sn 5s": {"electrons_per_atom": 1.6, "centre_eV": -6.56, "lower_mark_eV": -10.1, "upper_mark_eV": -1.7}, "Sn 5p": {"electrons_per_atom": 2.4, "centre_eV": -3.17, "lower_mark_eV": -8.0, "upper_mark_eV": -0.7}}, "states_at_the_fermi_level_per_eV_per_atom": 0.32, "mean_states_per_eV_per_atom_in_ranges_from_the_fermi_level": {"−1.5 to 0 eV": 0.41, "−0.3 to 0 eV": 0.32, "0 to 0.3 eV": 0.26, "0 to 1.5 eV": 0.45}, "shares_at_the_fermi_level_percent": {"Sn 5p": 42, "Ga 4p": 25, "Ga 4s": 11, "Sn 5s": 10, "Sr 4d": 8, "the rest": 4}, "states_at_the_fermi_level_per_eV_per_atom_of_its_element": {"Sr 4d": 0.22, "Ga 4s": 0.078, "Ga 4p": 0.18, "Sn 5s": 0.07, "Sn 5p": 0.3}}, "structure": {"origin_choice": 2, "cell": {"a": 6.206, "c": 11.614}, "sites": [["Sr", "2a", 0.75, 0.25, 0.75], ["Ga", "8g", 0.25, 0.0398, 0.7015], ["Sn", "8g", 0.25, -0.0045, 0.9524]], "relaxed_in": "r²SCAN", "starting_structure": "a calculated one from the Alexandria database"}, "ground_state": {"method": "r²SCAN", "program": "our DFT code", "energy_above_hull_meV_per_atom": 166, "magnetic_order": "none"}, "notes_on_the_results": {"notes": ["Within 1.5 eV of the Fermi level the density of states, per eV and atom and averaged over about 0.1 eV, is highest (0.59) at +1.35 eV. Within 1.5 eV of the Fermi level it is lowest (0.24) at +0.15 eV."]}, "run_times": {"this_property": ["Our DFT code, r²SCAN single point with density of states, 2 runs (18 atoms, 108 k-points, 726-point k-mesh for the density of states): 22 to 23 s each on 16 vCPUs (AMD EPYC).", "Of these, the runs added for the analysis of the shells (methods run: r²SCAN) used 5.9 vCPU-minutes.", "Of these, the runs added for the analysis of the Fermi level (methods run: r²SCAN) used 6.1 vCPU-minutes.", "A calculation may also rest on runs that weren't added for it."]}}